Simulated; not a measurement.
{"formula": "Y3Rh2Ge2", "space_group": "Pbcm", "property": "Bader charges", "method": {"name": "r²SCAN, with Bader's analysis of the density", "program": "our DFT code", "known_error": "In our tests on over 100 crystals, our DFT code's and VASP's mean charges of an element differed by 0.01 e in the median, and by about 0.3 e at most, in perchlorates, where our DFT code's match a calculation with all the electrons."}, "notes": ["Sites are numbered by element in the order of the structure's list, and are given only where an element's atoms differ by 0.05 e or more.", "A Bader charge is not an oxidation state: in a salt it's usually smaller, and in an alloy it also counts how the atoms share the space.", "Our own script averages the atoms' charges, and gives any maximum of the density on a bond between two like atoms of a non-metal or metalloid to those atoms.", "Electrons between the atoms, as in an electride, count as an atom's unless the density has a maximum there."], "values": {"mean_charges_e": {"Y": 1.61, "Rh": -1.36, "Ge": -1.06}, "charges_of_unlike_sites_e": {"Ge1": -0.66, "Ge2": -1.46}, "mean_basin_volumes_Å3": {"Y": 16.2, "Rh": 23.5, "Ge": 24.2}}, "structure": {"cell": {"a": 5.559, "b": 7.819, "c": 13.243}, "sites": [["Y", "4d", 0.1297, 0.2386, 0.25], ["Y", "8e", 0.3547, 0.6028, 0.1007], ["Rh", "8e", 0.1299, 0.5406, 0.5917], ["Ge", "4c", 0.1534, 0.25, 0], ["Ge", "4d", 0.3686, 0.887, 0.25]], "relaxed_in": "r²SCAN", "starting_structure": "a calculated one from the Materials Project"}, "ground_state": {"method": "r²SCAN", "program": "our DFT code", "energy_above_hull_meV_per_atom": 7, "magnetic_order": "none"}, "run_times": {"this_property": ["Our DFT code, r²SCAN single point with Bader charges (28 atoms, 168 k-points): 26 s on 16 vCPUs (AMD EPYC)."]}}